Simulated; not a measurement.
{"series": "Guests as interstitials at the (11-21) twin boundary of TaN (WC type)", "what_changes": "the guest", "about": "These values are gathered from the members' own records, and the series may have further members that aren't given here. A pair of members is compared in the methods that have both. The methods disagree on it if two put it in opposite orders, each by more than any stated margin, and it's otherwise too close to tell if one is within that margin. Signs are counted likewise. A percentage is null where the mean size is within the margin. Agreement between methods doesn't show that they're right.", "quantities": [{"quantity": "segregation energy, in eV: the guest's lowest form at the boundary less its lowest in the bulk, so negative where it's bound", "methods_and_checks": [{"for": ["H as an interstitial", "O as an interstitial"], "about": "r²SCAN relaxations, from a learned potential's search, with the other methods as single points on those structures, scaled to their own lattices. They're at 0 K, with one guest in a small periodic cell. A guest is kept to its named sort of site, in the bulk too, though it may prefer another. In our tests on 6 cases in conducting compounds, twice the area moved the lowest segregation energy by 0.03 eV on average (3% of the mean size, and at most 0.05 eV), and the change in the work of separation by 0.02 eV on average (2% of the mean size, and at most 0.03 eV). Harder searches on other potentials found a form over 0.05 eV lower, in the bulk or at the boundary, in 1 of 20 random cases, and on the faces in 1 of 20. The wider cells were of NiAl, RuAl and TiN, the searches were in those, ZrN and TaN, and neither had a silicide or an antisite. An added guest in a conducting compound has many forms. Too few measurements could be compared to pass or fail our segregation energies in conducting compounds. Against the only one, a loosely measured free energy in NiAl, r²SCAN bound the guest too strongly, by 438% of the measured size."}, {"for": ["F as an interstitial", "Al as an interstitial", "Cu as an interstitial"], "about": "r²SCAN relaxations, from a learned potential's search, with the other methods as single points on those structures, scaled to their own lattices. They're at 0 K, with one guest in a small periodic cell. A guest is kept to its named sort of site, in the bulk too, though it may prefer another. In our tests on 6 cases in conducting compounds, twice the area moved the lowest segregation energy by 0.03 eV on average (3% of the mean size, and at most 0.05 eV), and the change in the work of separation by 0.02 eV on average (2% of the mean size, and at most 0.03 eV). Harder searches on other potentials found a form over 0.05 eV lower, in the bulk or at the boundary, in 1 of 20 random cases, and on the faces in 1 of 20. The wider cells were of NiAl, RuAl and TiN, the searches were in those, ZrN and TaN, and neither had a silicide or an antisite. An added guest in a conducting compound has many forms. The perfect crystal's energy, from which a segregation energy counts, is corrected to a cell of 432 sites, by r²SCAN's change there, in every method. Too few measurements could be compared to pass or fail our segregation energies in conducting compounds. Against the only one, a loosely measured free energy in NiAl, r²SCAN bound the guest too strongly, by 438% of the measured size."}], "members": [{"member": "H as an interstitial", "r²SCAN": -0.16, "PBEsol": -0.14, "RPBE": -0.18}, {"member": "O as an interstitial", "r²SCAN": -1.24, "PBEsol": -1.36, "RPBE": -1.34}, {"member": "F as an interstitial", "r²SCAN": -1.11, "PBEsol": -1.32, "RPBE": -1.35}, {"member": "Al as an interstitial", "r²SCAN": -5.71, "PBEsol": -5.91, "RPBE": -5.9}, {"member": "Cu as an interstitial", "r²SCAN": -3.64, "PBEsol": -3.69, "RPBE": -3.77}], "agreement": {"margin": 0.05, "all methods": {"on_each_member's_sign": {"agree": 5, "disagree": 0}, "on_each_pair's_order": {"agree": 9, "disagree": 0, "too_close_to_tell": 1}}, "PBEsol against r²SCAN": {"on_each_member's_sign": {"agree": 5, "disagree": 0}, "on_each_pair's_order": {"agree": 9, "disagree": 0, "too_close_to_tell": 1}, "mean_difference": -0.112, "mean_absolute_difference_as_percent_of_the_mean_size": 5.1, "mean_absolute_difference_in_changes_between_members_as_percent_of_their_mean_size": 4.5}, "RPBE against r²SCAN": {"on_each_member's_sign": {"agree": 5, "disagree": 0}, "on_each_pair's_order": {"agree": 9, "disagree": 0, "too_close_to_tell": 1}, "mean_difference": -0.136, "mean_absolute_difference_as_percent_of_the_mean_size": 5.7, "mean_absolute_difference_in_changes_between_members_as_percent_of_their_mean_size": 3.9}}}, {"quantity": "change in the ideal work of separation, in eV for each guest, when the boundary is parted into two free faces, with the guest in its lowest form on or just under either face", "methods_and_checks": ["r²SCAN relaxations, from a learned potential's search, with the other methods as single points on those structures, scaled to their own lattices. They're at 0 K, with one guest in a small periodic cell. A guest is kept to its named sort of site, in the bulk too, though it may prefer another. In our tests on 6 cases in conducting compounds, twice the area moved the lowest segregation energy by 0.03 eV on average (3% of the mean size, and at most 0.05 eV), and the change in the work of separation by 0.02 eV on average (2% of the mean size, and at most 0.03 eV). Harder searches on other potentials found a form over 0.05 eV lower, in the bulk or at the boundary, in 1 of 20 random cases, and on the faces in 1 of 20. The wider cells were of NiAl, RuAl and TiN, the searches were in those, ZrN and TaN, and neither had a silicide or an antisite. An added guest in a conducting compound has many forms. Too few measurements could be compared to pass or fail our changes to cohesion in conducting compounds. r²SCAN had the right sign for 0 of 2 guests that mechanical tests find to strengthen NiAl's boundaries, or for 2 of 2 with the guest left where the cut finds it. No other compound was checked."], "members": [{"member": "H as an interstitial", "note": "In r²SCAN, on the faces, the cell without the guest is magnetic, which may be an artefact. ", "r²SCAN": -1.74, "PBEsol": -1.75, "RPBE": -1.67}, {"member": "O as an interstitial", "note": "In r²SCAN, on the faces, the cell without the guest is magnetic, which may be an artefact. ", "r²SCAN": -4.35, "PBEsol": -4.3, "RPBE": -4.07}, {"member": "F as an interstitial", "note": "In r²SCAN, on the faces, the cell without the guest is magnetic, which may be an artefact. ", "r²SCAN": -5.25, "PBEsol": -5.16, "RPBE": -5.27}, {"member": "Al as an interstitial", "note": "In r²SCAN, on the faces, the cell without the guest is magnetic, which may be an artefact. ", "r²SCAN": -4.35, "PBEsol": -4.02, "RPBE": -3.74}, {"member": "Cu as an interstitial", "note": "In r²SCAN, on the faces, the cell without the guest is magnetic, which may be an artefact. ", "r²SCAN": -3.99, "PBEsol": -3.76, "RPBE": -3.78}], "agreement": {"margin": 0.05, "all methods": {"on_each_member's_sign": {"agree": 5, "disagree": 0}, "on_each_pair's_order": {"agree": 8, "disagree": 0, "too_close_to_tell": 2}}, "PBEsol against r²SCAN": {"on_each_member's_sign": {"agree": 5, "disagree": 0}, "on_each_pair's_order": {"agree": 9, "disagree": 0, "too_close_to_tell": 1}, "mean_difference": 0.138, "mean_absolute_difference_as_percent_of_the_mean_size": 3.6, "mean_absolute_difference_in_changes_between_members_as_percent_of_their_mean_size": 11.7}, "RPBE against r²SCAN": {"on_each_member's_sign": {"agree": 5, "disagree": 0}, "on_each_pair's_order": {"agree": 8, "disagree": 0, "too_close_to_tell": 2}, "mean_difference": 0.23, "mean_absolute_difference_as_percent_of_the_mean_size": 6.0, "mean_absolute_difference_in_changes_between_members_as_percent_of_their_mean_size": 19.9}}}]}